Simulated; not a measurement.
{"material": "amorphous W₇₁Zr₂₉", "nominal_atomic_percent": {"W": 71.0, "Zr": 29.0}, "how_its_cells_were_made": "The learned potential PET-MAD-S 1.6 cooled 6 melts of about 100 atoms (starting temperature 2900 to 3200 K) at 23 to 25 K/ps, with its pressure corrected to DFT's, to 45% of their starting temperature, and then to 300 K in a few ps. VASP, in r²SCAN at one k-point, without spin, then relaxed each glass's atoms and volume at 0 K. So fast a quench leaves more disorder than a real glass has, and the composition may really crystallise or unmix.", "cell": "Number 6 of 6. One cell's values scatter about the glass's.", "atoms_in_the_cell": {"W": 71, "Zr": 29}, "structure": {"method": "A learned potential's quench, relaxed in r²SCAN by VASP.", "cubic_cell_side_angstrom": 12.219, "positions_angstrom": {"W": [[9.64, 5.1, 4.14], [5.72, 2.61, 2.79], [2.9, 11.68, 0.45], [0.32, 3.18, 4.17], [11.63, 2.43, 1.81], [7.44, 1.7, 0.66], [3.04, 6.43, 5.56], [3.72, 8.83, 9.24], [1.41, 0.66, 8.52], [5.22, 5.23, 11.07], [4.16, 3.22, 6.81], [9.33, 1.86, 7.34], [3.75, 7.27, 11.39], [8.56, 3.19, 2.55], [1.65, 3.9, 6.29], [9.97, 2.4, 4.57], [9.38, 8.29, 10.01], [10.72, 1.06, 11.94], [0.35, 12.14, 1.41], [7.68, 11.34, 0.6], [3.77, 9.14, 4.84], [7.81, 10.36, 10.31], [0.66, 6.27, 7.07], [11.27, 2.09, 9.51], [0.76, 9.59, 1.26], [6.79, 5.15, 3.49], [4.76, 0.6, 7.65], [8.21, 4.45, 6.32], [5.22, 0.14, 1.53], [6.69, 2.47, 8.1], [12.22, 4.41, 11.55], [5.64, 5.08, 5.99], [6.79, 3.22, 10.64], [1.51, 4.12, 1.67], [2.14, 7.15, 3.24], [11.89, 1.51, 6.72], [8.91, 3.91, 9.03], [8.74, 5.94, 1.52], [8.0, 5.94, 10.99], [1.19, 10.09, 8.86], [11.38, 8.46, 7.88], [10.37, 6.83, 6.01], [3.41, 10.7, 7.04], [2.12, 8.4, 7.12], [0.25, 5.72, 4.4], [5.68, 10.36, 8.59], [11.86, 8.88, 10.74], [2.21, 9.38, 11.35], [7.72, 7.04, 5.73], [10.82, 5.64, 9.54], [8.63, 6.48, 8.21], [11.47, 10.42, 3.39], [3.28, 11.71, 9.91], [6.32, 5.13, 8.54], [9.89, 0.37, 2.28], [7.39, 0.29, 3.2], [12.2, 0.64, 3.99], [0.45, 11.59, 10.96], [6.29, 7.7, 9.93], [5.25, 7.23, 4.01], [8.19, 8.65, 0.55], [11.19, 5.02, 1.95], [9.97, 9.26, 5.46], [6.76, 4.3, 0.87], [2.57, 4.72, 11.33], [3.39, 8.73, 1.59], [0.51, 8.37, 4.96], [8.82, 10.19, 2.96], [10.57, 6.75, 11.93], [8.21, 9.12, 7.72], [7.89, 7.75, 3.33]], "Zr": [[10.77, 7.78, 2.65], [3.59, 5.8, 8.5], [9.65, 11.95, 5.34], [1.14, 3.78, 8.91], [4.43, 2.57, 0.26], [4.87, 0.1, 4.6], [2.35, 1.16, 5.74], [1.19, 6.95, 9.81], [10.99, 4.2, 6.85], [0.42, 10.93, 6.23], [8.66, 1.05, 10.18], [2.53, 1.61, 2.49], [5.84, 0.42, 10.55], [7.56, 11.96, 7.64], [6.85, 9.92, 5.33], [6.99, 2.2, 5.3], [1.5, 1.89, 11.51], [6.06, 7.2, 0.99], [4.0, 5.47, 1.68], [5.32, 7.87, 7.06], [3.44, 4.06, 4.14], [3.99, 2.75, 9.51], [10.33, 10.32, 0.25], [1.14, 6.85, 0.67], [5.81, 9.9, 2.61], [5.19, 9.91, 11.68], [2.29, 10.88, 3.4], [10.55, 11.26, 8.72], [9.54, 3.68, 11.88]]}}, "density": {"method": "The volume that VASP's r²SCAN gave after the learned potential's quench.", "known_error": "Against 31 measured amorphous metals it was 3% high on average, and its root-mean-square error in a change was 9%.", "g_per_cm3": 14.3}, "resistivity": {"method": "Calculated by the Kubo–Greenwood formula, in r²SCAN without spin, by our plane-wave PAW DFT code, at 500 eV on a shifted 3×3×3 mesh. The formula's delta function is broadened to a half-width of 0.1 eV at 1/e of its height. The conductivity is averaged over the axes. The structure is VASP's relaxed one, with no thermal motion, so the temperature enters only by the Fermi function. Spin–orbit coupling, localisation beyond the cell, and a real sample's impurities, voids and surfaces are left out.", "known_error": "It narrowly missed our bar on 93 measured amorphous metals with under 40% of Mn, Fe and Co. It was about 10% low on average, and the root-mean-square error of the logarithm was 26% (32% among films), against 53% for one constant. By a split made afterwards, the 71 that are based on transition metals give 21% against 28%, with 83% of clearly different pairs in the right order, where our bar is 85%. All ten that measure over 300 µΩ cm came out at 0.4 to 0.7 of that. Only one of the 93 held nitrogen, and none was a boride or phosphide of an early transition metal.", "at_300_k_microohm_cm": 151.0, "at_other_broadenings_microohm_cm": {"0.05 eV": 158.0, "0.2 eV": 149.0, "0.4 eV": 143.0}, "notes_on_the_results": {"cautions": ["Among the checked alloys that were calculated at 100 to 200 µΩ cm, one constant did as well as this method (22%), so a small difference from another such alloy may not be real."]}}, "density_of_states": {"method": "Our sums over the same levels, in r²SCAN without spin, by our plane-wave PAW DFT code, each broadened by exp(−x²/s²) with s = 0.15 eV, and counting both spins.", "known_error": "It wasn't checked against measurements. A measured Sommerfeld coefficient is larger than the bare one, by the electrons' coupling to vibrations and spins.", "at_the_fermi_level_per_ev_and_atom": 0.77}, "run_times": ["r²SCAN ground state and Kubo–Greenwood sums in our DFT code (100 atoms): 351 s on 16 vCPUs (AMD EPYC)."]}